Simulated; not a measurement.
{"material": "VNi₂Ga on β-Ga₂O₃(100)", "family": "contacts to zinc oxide and gallium oxide", "design": {"semiconductor": "beta-Ga2O3", "face": "(100)", "contact": "VNi2Ga"}, "name": "VNi₂Ga on β-Ga₂O₃(100)", "semiconductor": "beta-Ga2O3", "semiconductor_face": "(100)", "contact": "VNi2Ga", "contact_structure": "relaxed from COD 1522462", "contact_space_group": "Fm-3m", "spin": "none, so any magnetic order is left out", "terminating_element": null, "segregated_element": null, "method": "Periodic cells of alternating semiconductor and contact, each with two interfaces and its own orientation of the contact, which takes the strain. The learned potential PET-MAD chose each cell's endings and arrangement. The DFT code then relaxed all but the semiconductor's middle in r²SCAN (PAW, 480 eV). A barrier joins r²SCAN's Fermi level to the bulk's HSE06 band edges through the electrostatic potential in that middle. It and the interface energy are means of the cell's two interfaces. The interface energy is against the bulk semiconductor and the strained contact, whose strain energy is the learned potential's, at the chemical potentials given, which are in the middle of any range that is left free, and against the pure element for any added atoms. That with no reservoir has each cell at the potentials that favour it least, of those that the two crystals allow. A relaxation has settled once its forces are under 0.12 eV/Å and the next step promises under 0.03 eV, or once they are under 0.35 eV/Å and two steps have gained under 0.03 eV.", "check_against_measurements": {"summary": "This method failed its comparison with measurements on such contacts. Against published electron barriers of 28 contacts on ZnO and β-Ga₂O₃, it was 0.57 eV off (root mean square), and 0.28 eV too low on average. The difference between two contacts was 0.75 eV off, which is worse than the 0.25 eV of predicting none, as it makes barriers vary with the metal far more than measured ones do. Compounds and interface energies are unchecked. That comparison came before the search was made to favour stoichiometric faces, and a rerun of most of its cases was still worse than predicting none. The calculated gaps of ZnO and β-Ga₂O₃ are only 2.50 and 4.19 eV, against a measured 3.35 (as quoted in Allen's thesis, University of Canterbury, 2008) and 4.88 (as quoted by Mock et al., Physical Review B 96, 245205, 2017), so hole barriers are probably too low. So these values are this method's, and aren't known to be a real contact's.", "properties": {}}, "notes": ["every interface is clean and at 0 K; the search lets the outer 3 to 4 Å of each crystal mix, which for a reactive metal can take up most or all of the contact, as that may be only 11 Å thick", "the search is short and can miss the lowest arrangement, and the barriers have no image lowering or band bending", "the k-mesh is shifted to leave out the zone's centre, so states at a band's very edge aren't sampled; a negative barrier means that the Fermi level lies in the band, and its size is rough", "in choosing the cells, any more or less O than a stoichiometric face has was priced at whichever end of the semiconductor's range of chemical potentials favours it least"], "caution": "Some of these results are doubtful; see the notes after them.", "electron_barrier_eV": 0.2, "hole_barrier_eV": 3.99, "hse06_band_gap_eV": 4.19, "interface_energy_J_per_m2": 1.46, "interface_energy_with_no_reservoir_J_per_m2": 1.72, "values_are": "means over the cells", "cells_without_a_result": 0, "barrier_standard_error_eV": 0.27, "barrier_standard_error_is": "from these cells' scatter", "chemical_potentials_against_the_elements_eV": {"Ga": -0.41, "O": -3.21, "V": -0.41, "Ni": -0.2}, "cells": [{"contact_face": "(100)", "contact_strains_percent": [5.8, 1.2], "area_angstrom2": 35.3, "formula": "Ga36Ni21O40V12", "electron_barrier_eV": -0.07, "hole_barrier_eV": 4.26, "interface_energy_J_per_m2": 1.31, "rough_electron_barriers_at_the_semiconductors_upper_and_lower_faces_from_the_field_in_its_middle_eV": [0.03, -0.17], "k_mesh": [6, 4, 1], "largest_force_eV_per_angstrom": 0.151, "relaxation_settled": true, "thickest_mixed_layer_angstrom": 1.5, "contact_atoms": 43, "contact_atoms_over_3.6_angstrom_from_the_semiconductors": 25, "structure_from_the_learned_potential": {"lattice_angstrom": [[0.0, 5.808, 0.0], [-6.077, 0.0, 0.0], [1.397, 1.116, 34.934]], "species": ["V", "Ga", "V", "Ga", "Ni", "Ni", "Ni", "Ni", "Ga", "Ni", "Ga", "V", "V", "O", "O", "O", "O", "Ga", "Ga", "O", "Ga", "Ga", "O", "O", "O", "O", "O", "O", "O", "Ga", "Ga", "Ga", "Ga", "O", "O", "O", "O", "Ga", "Ga", "Ga", "Ga", "O", "O", "O", "O", "O", "O", "O", "O", "Ga", "Ga", "Ga", "Ga", "O", "O", "O", "O", "Ga", "Ga", "Ga", "Ga", "O", "O", "O", "O", "O", "O", "O", "O", "Ga", "Ga", "Ga", "Ga", "O", "O", "O", "O", "V", "Ga", "Ga", "V", "Ni", "Ni", "Ni", "Ni", "Ga", "V", "V", "Ga", "Ni", "Ni", "Ni", "Ni", "V", "V", "Ga", "Ga", "Ni", "Ni", "Ni", "Ni", "V", "V", "Ga", "Ga", "Ni", "Ni", "Ni", "Ni"], "cartesian_positions_angstrom": [[0.024, 3.312, -13.602], [-6.105, 0.209, -13.65], [-3.037, 0.405, -13.581], [-3.07, 3.154, -13.467], [-1.308, 1.677, -12.289], [-4.76, 1.731, -12.274], [-1.7, 4.856, -12.208], [-4.481, 4.802, -12.203], [-0.032, 3.3, -11.006], [-2.872, 3.107, -10.988], [-3.115, 0.632, -10.898], [-0.038, 0.165, -10.836], [-1.566, 4.8, -9.432], [-2.945, 0.141, -9.035], [-0.088, 0.127, -9.017], [-2.95, 3.093, -8.978], [-0.09, 3.051, -8.956], [-4.549, 2.992, -8.02], [-1.535, 2.784, -7.801], [-1.521, 4.562, -7.218], [-3.098, -0.017, -7.082], [-6.026, 5.783, -7.068], [-4.56, 4.554, -7.049], [-4.555, 1.413, -6.978], [-1.517, 1.281, -6.845], [-3.055, 0.141, -5.105], [0.015, 0.142, -5.101], [-3.038, 2.77, -4.931], [0.0, 2.77, -4.931], [-1.519, 1.561, -4.864], [-4.557, 1.561, -4.864], [-3.038, 4.38, -4.054], [0.0, 4.38, -4.054], [-1.519, 4.423, -3.02], [-4.557, 4.423, -3.02], [-1.519, 1.426, -2.931], [-4.557, 1.426, -2.931], [0.0, 1.469, -1.897], [-3.038, 1.469, -1.897], [-1.519, 4.288, -1.087], [-4.557, 4.288, -1.087], [0.0, 3.079, -1.02], [-3.038, 3.079, -1.02], [0.0, 5.69, -0.913], [-3.038, 5.69, -0.913], [-1.519, 4.504, 0.913], [-4.557, 4.504, 0.913], [-1.519, 1.308, 1.02], [-4.557, 1.308, 1.02], [0.0, 0.099, 1.087], [-3.038, 0.099, 1.087], [-1.519, 2.918, 1.897], [-4.557, 2.918, 1.897], [0.0, 2.961, 2.931], [-3.038, 2.961, 2.931], [0.0, 5.772, 3.02], [-3.038, 5.772, 3.02], [-4.557, 0.006, 4.054], [-1.519, 0.006, 4.054], [0.0, 2.826, 4.864], [-3.038, 2.826, 4.864], [-4.557, 1.616, 4.931], [-1.519, 1.616, 4.931], [-4.555, 4.233, 5.09], [-1.523, 4.23, 5.078], [-0.004, 3.044, 6.909], [-3.036, 3.04, 6.918], [-0.005, 5.616, 7.017], [-3.033, 5.623, 7.023], [-4.546, 4.422, 7.079], [-1.524, 4.42, 7.049], [-0.022, 1.44, 7.804], [-3.062, 1.44, 7.832], [-4.588, 1.459, 8.836], [-1.537, 1.471, 8.891], [-4.52, 4.32, 9.138], [-1.474, 4.318, 9.057], [-6.064, 4.325, 10.059], [-2.932, 4.338, 10.397], [-4.757, 1.266, 10.714], [-1.497, 1.739, 10.744], [0.057, 3.011, 11.984], [-0.354, 5.706, 11.866], [-3.303, 2.686, 12.022], [-2.916, 0.237, 11.982], [-4.563, 4.484, 13.198], [-1.746, 4.237, 13.109], [-4.789, 1.34, 13.31], [-1.494, 1.571, 13.387], [-0.262, 5.649, 14.589], [-3.308, 2.797, 14.612], [-3.029, 5.899, 14.601], [0.031, 3.063, 14.621], [-1.555, 1.518, 15.99], [-4.605, 4.441, 15.958], [-4.783, 1.358, 15.958], [-1.748, 4.254, 15.928], [-0.016, 3.003, 17.293], [-3.048, 5.9, 17.292], [-3.286, 2.783, 17.301], [-0.255, 5.676, 17.3], [-1.713, 4.259, 18.654], [-4.757, 1.36, 18.64], [-4.613, 4.424, 18.649], [-1.571, 1.511, 18.66], [-0.272, 5.69, 20.016], [-3.268, 2.85, 20.001], [-3.016, 5.822, 20.004], [-0.036, 2.989, 20.004]]}, "structure_relaxed_in_r2scan": {"lattice_angstrom": [[0.0, 5.808, 0.0], [-6.077, 0.0, 0.0], [1.418, 1.141, 34.717]], "species": ["V", "Ga", "V", "Ga", "Ni", "Ni", "Ni", "Ni", "Ga", "Ni", "Ga", "V", "V", "O", "O", "O", "O", "Ga", "Ga", "O", "Ga", "Ga", "O", "O", "O", "O", "O", "O", "O", "Ga", "Ga", "Ga", "Ga", "O", "O", "O", "O", "Ga", "Ga", "Ga", "Ga", "O", "O", "O", "O", "O", "O", "O", "O", "Ga", "Ga", "Ga", "Ga", "O", "O", "O", "O", "Ga", "Ga", "Ga", "Ga", "O", "O", "O", "O", "O", "O", "O", "O", "Ga", "Ga", "Ga", "Ga", "O", "O", "O", "O", "V", "Ga", "Ga", "V", "Ni", "Ni", "Ni", "Ni", "Ga", "V", "V", "Ga", "Ni", "Ni", "Ni", "Ni", "V", "V", "Ga", "Ga", "Ni", "Ni", "Ni", "Ni", "V", "V", "Ga", "Ga", "Ni", "Ni", "Ni", "Ni"], "cartesian_positions_angstrom": [[-0.076, 3.29, -13.559], [-6.026, 0.202, -13.578], [-3.133, 0.39, -13.522], [-3.001, 3.14, -13.418], [-1.342, 1.586, -12.24], [-4.755, 1.824, -12.235], [-1.735, 4.872, -12.175], [-4.502, 4.72, -12.128], [-0.126, 3.276, -10.997], [-2.846, 3.084, -10.954], [-3.162, 0.61, -10.861], [-0.008, 0.136, -10.827], [-1.505, 4.786, -9.4], [-2.884, 0.156, -9.002], [-0.059, 0.115, -8.965], [-2.99, 3.068, -8.914], [-0.128, 3.056, -8.897], [-4.583, 2.988, -7.991], [-1.577, 2.783, -7.765], [-1.521, 4.556, -7.148], [-3.094, -0.033, -7.096], [-6.026, 5.771, -7.061], [-4.56, 4.543, -6.984], [-4.56, 1.406, -6.918], [-1.519, 1.282, -6.799], [-3.055, 0.15, -5.06], [0.011, 0.152, -5.053], [-3.038, 2.77, -4.931], [0.0, 2.77, -4.931], [-1.519, 1.561, -4.864], [-4.557, 1.561, -4.864], [-3.038, 4.38, -4.054], [0.0, 4.38, -4.054], [-1.519, 4.423, -3.02], [-4.557, 4.423, -3.02], [-1.519, 1.426, -2.931], [-4.557, 1.426, -2.931], [0.0, 1.469, -1.897], [-3.038, 1.469, -1.897], [-1.519, 4.288, -1.087], [-4.557, 4.288, -1.087], [0.0, 3.079, -1.02], [-3.038, 3.079, -1.02], [0.0, 5.69, -0.913], [-3.038, 5.69, -0.913], [-1.519, 4.504, 0.913], [-4.557, 4.504, 0.913], [-1.519, 1.308, 1.02], [-4.557, 1.308, 1.02], [0.0, 0.099, 1.087], [-3.038, 0.099, 1.087], [-1.519, 2.918, 1.897], [-4.557, 2.918, 1.897], [0.0, 2.961, 2.931], [-3.038, 2.961, 2.931], [0.0, 5.772, 3.02], [-3.038, 5.772, 3.02], [-4.557, 0.006, 4.054], [-1.519, 0.006, 4.054], [0.0, 2.826, 4.864], [-3.038, 2.826, 4.864], [-4.557, 1.616, 4.931], [-1.519, 1.616, 4.931], [-4.555, 4.224, 5.041], [-1.522, 4.219, 5.028], [-0.022, 3.029, 6.856], [-3.043, 3.041, 6.866], [-0.019, 5.616, 6.93], [-3.034, 5.596, 6.951], [-4.566, 4.418, 7.09], [-1.516, 4.405, 7.065], [-0.05, 1.42, 7.762], [-3.087, 1.418, 7.747], [-4.602, 1.472, 8.748], [-1.574, 1.462, 8.797], [-4.527, 4.363, 9.056], [-1.415, 4.275, 9.046], [-6.023, 4.36, 10.136], [-2.937, 4.348, 10.317], [-4.631, 1.246, 10.637], [-1.653, 1.688, 10.659], [0.006, 2.791, 11.773], [-0.325, 5.918, 11.737], [-3.331, 2.744, 11.958], [-2.964, 0.172, 11.947], [-4.728, 4.453, 13.058], [-1.649, 4.283, 13.048], [-4.714, 1.364, 13.28], [-1.594, 1.557, 13.324], [-0.231, 5.742, 14.524], [-3.294, 2.979, 14.504], [-3.064, 5.74, 14.505], [-0.002, 2.97, 14.523], [-1.672, 1.494, 15.888], [-4.705, 4.415, 15.847], [-4.655, 1.39, 15.869], [-1.632, 4.265, 15.851], [-0.04, 2.843, 17.199], [-3.07, 5.754, 17.188], [-3.27, 2.955, 17.2], [-0.229, 5.862, 17.188], [-1.604, 4.295, 18.545], [-4.654, 1.392, 18.524], [-4.75, 4.43, 18.517], [-1.707, 1.514, 18.533], [-0.26, 5.859, 19.885], [-3.25, 3.002, 19.857], [-3.046, 5.7, 19.872], [-0.046, 2.847, 19.859]]}}, {"contact_face": "(110)", "contact_strains_percent": [1.2, -0.2], "area_angstrom2": 70.6, "formula": "Ga92Ni42O108V22", "electron_barrier_eV": 0.46, "hole_barrier_eV": 3.72, "interface_energy_J_per_m2": 1.61, "k_mesh": [6, 2, 1], "largest_force_eV_per_angstrom": 0.237, "relaxation_settled": false, "thickest_mixed_layer_angstrom": 0.6, "contact_atoms": 85, "contact_atoms_over_3.6_angstrom_from_the_semiconductors": 59, "structure_from_the_learned_potential": {"lattice_angstrom": [[0.0, 5.808, 0.0], [-12.153, 0.0, 0.0], [-3.936, 2.041, 42.663]], "species": ["Ga", "V", "V", "V", "Ga", "Ga", "Ni", "Ni", "Ni", "Ni", "Ni", "Ni", "Ni", "Ni", "Ga", "Ni", "Ni", "Ni", "Ni", "Ga", "Ga", "V", "V", "V", "O", "Ga", "Ga", "O", "O", "V", "Ga", "Ga", "O", "Ga", "O", "O", "O", "O", "O", "O", "O", "O", "O", "O", "O", "O", "Ga", "Ga", "Ga", "Ga", "Ga", "Ga", "Ga", "Ga", "O", "O", "O", "O", "O", "O", "O", "O", "Ga", "Ga", "Ga", "Ga", "Ga", "Ga", "Ga", "Ga", "O", "O", "O", "O", "O", "O", "O", "O", "O", "O", "O", "O", "O", "O", "O", "O", "Ga", "Ga", "Ga", "Ga", "Ga", "Ga", "Ga", "Ga", "O", "O", "O", "O", "O", "O", "O", "O", "Ga", "Ga", "Ga", "Ga", "Ga", "Ga", "Ga", "Ga", "O", "O", "O", "O", "O", "O", "O", "O", "O", "O", "O", "O", "O", "O", "O", "O", "Ga", "Ga", "Ga", "Ga", "Ga", "Ga", "Ga", "Ga", "O", "O", "O", "O", "O", "O", "O", "O", "Ga", "Ga", "Ga", "Ga", "Ga", "Ga", "Ga", "Ga", "O", "O", "O", "O", "O", "O", "O", "O", "O", "O", "O", "O", "O", "O", "O", "O", "Ga", "Ga", "Ga", "Ga", "Ga", "Ga", "Ga", "Ga", "O", "O", "O", "O", "O", "O", "O", "O", "Ga", "Ga", "Ga", "Ga", "Ga", "Ga", "Ga", "O", "O", "O", "O", "Ga", "O", "O", "O", "O", "O", "O", "O", "Ga", "Ga", "O", "V", "V", "V", "Ga", "Ga", "Ga", "Ni", "Ni", "Ni", "Ni", "Ni", "Ni", "Ni", "Ni", "Ni", "Ni", "Ni", "Ni", "Ga", "Ga", "Ga", "V", "V", "V", "V", "V", "V", "Ni", "Ni", "Ni", "Ni", "Ni", "Ni", "Ga", "Ga", "Ga", "V", "V", "V", "Ni", "Ni", "Ni", "Ni", "Ni", "Ni", "Ga", "Ga", "Ga", "V", "V", "V", "Ni", "Ni", "Ni", "Ni", "Ni", "Ni", "Ga", "Ga", "Ga"], "cartesian_positions_angstrom": [[-9.725, 5.67, -17.888], [-1.602, 2.798, -17.683], [-9.707, 2.788, -17.695], [-5.729, 2.843, -17.528], [-5.636, 5.693, -17.594], [-1.646, 5.745, -17.579], [-11.762, 1.264, -17.71], [-11.778, 4.342, -17.668], [-3.619, 4.29, -17.581], [-3.668, 1.371, -17.485], [-7.688, 1.22, -17.555], [-7.706, 4.384, -17.401], [-9.776, 4.372, -15.885], [-9.828, 1.163, -15.916], [-11.648, 2.793, -15.779], [-1.604, 4.185, -15.736], [-1.648, 1.484, -15.69], [-5.66, 1.348, -15.688], [-5.86, 4.298, -15.637], [-7.844, 2.684, -15.624], [-3.78, 2.932, -15.546], [-3.501, 5.711, -15.348], [-11.893, 5.746, -15.319], [-7.79, 0.019, -15.098], [-6.376, 5.119, -13.924], [-1.465, 2.902, -13.762], [-9.947, 4.502, -13.606], [-11.598, 5.737, -13.534], [-3.726, -0.044, -13.459], [-4.903, 4.302, -13.34], [-4.393, 1.605, -13.021], [-7.692, 1.784, -13.118], [-9.023, 0.274, -13.104], [-10.642, 1.474, -12.912], [-12.02, 2.807, -12.834], [-3.116, 2.982, -12.796], [-5.948, 2.692, -12.781], [-9.255, 2.918, -12.767], [-4.634, 4.29, -11.134], [-7.573, 1.586, -11.131], [-4.499, 1.554, -11.063], [-10.623, 1.563, -10.995], [-1.514, 4.301, -10.953], [-1.509, 1.689, -10.944], [-10.642, 4.269, -10.941], [-7.591, 4.194, -10.916], [-0.045, 3.025, -10.853], [-2.942, 2.998, -10.821], [-6.096, 2.966, -10.798], [-9.146, 3.058, -10.769], [-7.596, 0.02, -10.069], [-1.514, 0.097, -10.037], [-4.549, 0.001, -10.022], [-10.64, 0.014, -9.943], [-6.078, 0.069, -9.032], [-9.082, 0.071, -8.999], [-3.047, 0.041, -9.004], [-0.015, 0.083, -8.967], [-3.069, 2.931, -8.921], [-6.058, 2.873, -8.916], [-12.138, 2.919, -8.914], [-9.115, 2.866, -8.893], [-1.519, 2.932, -7.881], [-7.586, 2.927, -7.85], [-10.644, 2.925, -7.835], [-4.553, 2.926, -7.828], [-6.077, 5.758, -7.046], [-9.106, 5.753, -7.037], [-3.034, 5.745, -7.042], [-0.01, 5.745, -7.033], [-7.585, 4.542, -7.012], [-1.525, 4.53, -6.994], [-10.623, 4.55, -7.009], [-4.567, 4.548, -7.002], [-1.532, 1.351, -6.899], [-7.584, 1.344, -6.894], [-4.559, 1.339, -6.89], [-10.627, 1.341, -6.884], [-3.039, 0.152, -5.065], [-0.003, 0.152, -5.066], [-9.107, 0.151, -5.066], [-6.078, 0.152, -5.064], [-3.038, 2.77, -4.931], [0.0, 2.77, -4.931], [-9.115, 2.77, -4.931], [-6.076, 2.77, -4.931], [-1.519, 1.561, -4.864], [-10.634, 1.561, -4.864], [-7.596, 1.561, -4.864], [-4.557, 1.561, -4.864], [-3.038, 4.38, -4.054], [0.0, 4.38, -4.054], [-9.115, 4.38, -4.054], [-6.076, 4.38, -4.054], [-1.519, 4.423, -3.02], [-10.634, 4.423, -3.02], [-7.596, 4.423, -3.02], [-4.557, 4.423, -3.02], [-1.519, 1.426, -2.931], [-10.634, 1.426, -2.931], [-7.596, 1.426, -2.931], [-4.557, 1.426, -2.931], [0.0, 1.469, -1.897], [-9.115, 1.469, -1.897], [-6.076, 1.469, -1.897], [-3.038, 1.469, -1.897], [-1.519, 4.288, -1.087], [-10.634, 4.288, -1.087], [-7.596, 4.288, -1.087], [-4.557, 4.288, -1.087], [0.0, 3.079, -1.02], [-9.115, 3.079, -1.02], [-6.076, 3.079, -1.02], [-3.038, 3.079, -1.02], [0.0, 5.69, -0.913], [-9.115, 5.69, -0.913], [-6.076, 5.69, -0.913], [-3.038, 5.69, -0.913], [-1.519, 4.504, 0.913], [-10.634, 4.504, 0.913], [-7.596, 4.504, 0.913], [-4.557, 4.504, 0.913], [-1.519, 1.308, 1.02], [-10.634, 1.308, 1.02], [-7.596, 1.308, 1.02], [-4.557, 1.308, 1.02], [0.0, 0.099, 1.087], [-9.115, 0.099, 1.087], [-6.076, 0.099, 1.087], [-3.038, 0.099, 1.087], [-1.519, 2.918, 1.897], [-10.634, 2.918, 1.897], [-7.596, 2.918, 1.897], [-4.557, 2.918, 1.897], [0.0, 2.961, 2.931], [-9.115, 2.961, 2.931], [-6.076, 2.961, 2.931], [-3.038, 2.961, 2.931], [0.0, 5.772, 3.02], [-9.115, 5.772, 3.02], [-6.076, 5.772, 3.02], [-3.038, 5.772, 3.02], [-10.634, 0.006, 4.054], [-7.596, 0.006, 4.054], [-4.557, 0.006, 4.054], [-1.519, 0.006, 4.054], [0.0, 2.826, 4.864], [-9.115, 2.826, 4.864], [-6.076, 2.826, 4.864], [-3.038, 2.826, 4.864], [-10.634, 1.616, 4.931], [-7.596, 1.616, 4.931], [-4.557, 1.616, 4.931], [-1.519, 1.616, 4.931], [-10.607, 4.234, 5.061], [-7.595, 4.239, 5.073], [-4.585, 4.234, 5.06], [-1.519, 4.23, 5.054], [-12.127, 3.044, 6.87], [-3.064, 3.044, 6.869], [-6.094, 3.044, 6.913], [-9.097, 3.044, 6.912], [-12.13, 5.634, 6.957], [-3.064, 5.634, 6.953], [-9.098, 5.653, 7.053], [-6.095, 5.653, 7.054], [-1.521, 4.45, 7.022], [-4.571, 4.438, 7.044], [-10.623, 4.438, 7.045], [-7.597, 4.44, 7.059], [-12.122, 1.444, 7.792], [-3.068, 1.443, 7.79], [-9.102, 1.47, 7.89], [-6.086, 1.469, 7.891], [-1.52, 1.42, 8.767], [-10.635, 1.478, 8.906], [-4.552, 1.476, 8.908], [-1.523, 4.277, 8.942], [-7.594, 1.55, 8.984], [-4.561, 4.311, 9.02], [-10.63, 4.313, 9.022], [-7.597, 4.353, 9.077], [-3.009, 4.26, 10.012], [-0.032, 4.264, 10.007], [-6.055, 4.439, 10.046], [-9.137, 4.443, 10.051], [-1.52, 1.371, 10.647], [-10.797, 1.328, 10.815], [-4.397, 1.322, 10.818], [-2.974, 2.647, 10.914], [-0.071, 2.649, 10.899], [-0.076, 0.068, 10.929], [-2.962, 0.065, 10.933], [-7.595, 1.384, 10.884], [-6.032, 0.233, 11.0], [-9.16, 0.24, 10.999], [-6.038, 2.872, 11.141], [-9.141, 2.885, 11.153], [-10.894, 1.618, 12.909], [-4.31, 1.592, 12.946], [-7.591, 1.685, 12.98], [-9.354, 2.846, 13.008], [-5.826, 2.851, 12.994], [-1.496, 1.87, 14.037], [-11.73, 1.801, 14.436], [-3.384, 1.826, 14.429], [-7.586, 1.835, 14.813], [-3.561, 4.774, 14.904], [-11.553, 4.81, 14.954], [-7.592, 4.876, 15.042], [-1.475, 3.524, 15.04], [-1.49, 0.243, 15.073], [-5.601, 3.475, 15.144], [-9.555, 3.439, 15.179], [-5.535, 0.438, 15.167], [-9.605, 0.48, 15.258], [-3.52, 3.228, 16.776], [-11.631, 3.24, 16.815], [-3.511, 0.593, 16.764], [-11.639, 0.581, 16.873], [-7.563, 3.394, 16.986], [-7.579, 0.523, 17.065], [-1.495, 1.917, 16.946], [-5.583, 1.958, 17.04], [-9.567, 1.976, 17.113], [-1.479, 4.788, 16.997], [-9.634, 4.85, 17.106], [-5.512, 4.869, 17.043], [-11.6, 1.941, 18.974], [-3.532, 1.927, 18.905], [-7.556, 1.949, 19.074], [-9.585, 0.509, 19.126], [-1.472, 0.531, 18.961], [-5.544, 0.46, 19.053], [-5.541, 3.432, 19.068], [-9.583, 3.387, 19.152], [-1.492, 3.316, 18.974], [-7.575, 4.842, 19.035], [-11.619, 4.823, 18.915], [-3.49, 4.833, 18.825], [-1.474, 4.824, 20.889], [-5.531, 4.857, 21.06], [-9.587, 4.845, 21.083], [-11.597, 3.429, 21.029], [-3.502, 3.426, 20.892], [-7.545, 3.411, 21.058], [-7.566, 0.473, 21.084], [-11.607, 0.438, 20.993], [-3.484, 0.437, 20.88], [-9.59, 1.944, 21.134], [-1.465, 1.936, 20.982], [-5.519, 1.927, 21.015], [-3.488, 1.926, 22.915], [-7.575, 1.975, 23.081], [-11.586, 1.907, 23.037], [-1.481, 0.375, 22.86], [-5.535, 0.561, 23.072], [-9.507, 0.424, 23.088], [-9.591, 3.456, 23.136], [-1.455, 3.477, 22.902], [-5.492, 3.329, 23.028], [-11.588, 4.872, 23.134], [-3.528, 4.848, 22.986], [-7.514, 4.819, 23.105]]}, "structure_relaxed_in_r2scan": {"lattice_angstrom": [[0.0, 5.808, 0.0], [-12.153, 0.0, 0.0], [-4.119, 2.258, 42.552]], "species": ["Ga", "V", "V", "V", "Ga", "Ga", "Ni", "Ni", "Ni", "Ni", "Ni", "Ni", "Ni", "Ni", "Ga", "Ni", "Ni", "Ni", "Ni", "Ga", "Ga", "V", "V", "V", "O", "Ga", "Ga", "O", "O", "V", "Ga", "Ga", "O", "Ga", "O", "O", "O", "O", "O", "O", "O", "O", "O", "O", "O", "O", "Ga", "Ga", "Ga", "Ga", "Ga", "Ga", "Ga", "Ga", "O", "O", "O", "O", "O", "O", "O", "O", "Ga", "Ga", "Ga", "Ga", "Ga", "Ga", "Ga", "Ga", "O", "O", "O", "O", "O", "O", "O", "O", "O", "O", "O", "O", "O", "O", "O", "O", "Ga", "Ga", "Ga", "Ga", "Ga", "Ga", "Ga", "Ga", "O", "O", "O", "O", "O", "O", "O", "O", "Ga", "Ga", "Ga", "Ga", "Ga", "Ga", "Ga", "Ga", "O", "O", "O", "O", "O", "O", "O", "O", "O", "O", "O", "O", "O", "O", "O", "O", "Ga", "Ga", "Ga", "Ga", "Ga", "Ga", "Ga", "Ga", "O", "O", "O", "O", "O", "O", "O", "O", "Ga", "Ga", "Ga", "Ga", "Ga", "Ga", "Ga", "Ga", "O", "O", "O", "O", "O", "O", "O", "O", "O", "O", "O", "O", "O", "O", "O", "O", "Ga", "Ga", "Ga", "Ga", "Ga", "Ga", "Ga", "Ga", "O", "O", "O", "O", "O", "O", "O", "O", "Ga", "Ga", "Ga", "Ga", "Ga", "Ga", "Ga", "O", "O", "O", "O", "Ga", "O", "O", "O", "O", "O", "O", "O", "Ga", "Ga", "O", "V", "V", "V", "Ga", "Ga", "Ga", "Ni", "Ni", "Ni", "Ni", "Ni", "Ni", "Ni", "Ni", "Ni", "Ni", "Ni", "Ni", "Ga", "Ga", "Ga", "V", "V", "V", "V", "V", "V", "Ni", "Ni", "Ni", "Ni", "Ni", "Ni", "Ga", "Ga", "Ga", "V", "V", "V", "Ni", "Ni", "Ni", "Ni", "Ni", "Ni", "Ga", "Ga", "Ga", "V", "V", "V", "Ni", "Ni", "Ni", "Ni", "Ni", "Ni", "Ga", "Ga", "Ga"], "cartesian_positions_angstrom": [[-9.54, 5.653, -18.028], [-1.396, 2.764, -17.827], [-9.524, 2.744, -17.848], [-5.475, 2.786, -17.781], [-5.431, 5.64, -17.634], [-1.436, 5.698, -17.834], [-11.585, 1.248, -17.771], [-11.567, 4.305, -17.851], [-3.404, 4.235, -17.766], [-3.454, 1.373, -17.668], [-7.499, 1.214, -17.865], [-7.544, 4.342, -17.604], [-9.56, 4.357, -15.989], [-9.641, 1.133, -16.03], [-11.489, 2.817, -15.941], [-1.437, 4.19, -15.907], [-1.495, 1.38, -15.863], [-5.492, 1.459, -15.851], [-5.744, 3.994, -15.843], [-7.714, 2.627, -15.864], [-3.553, 2.921, -15.733], [-3.415, 5.69, -15.53], [-11.722, 5.687, -15.405], [-7.368, 0.005, -15.439], [-6.324, 4.919, -14.209], [-1.431, 2.753, -13.917], [-9.565, 4.568, -13.747], [-11.588, 5.819, -13.681], [-3.823, -0.073, -13.651], [-4.764, 4.102, -13.628], [-4.336, 1.48, -12.876], [-7.79, 1.522, -13.196], [-9.19, 0.226, -12.69], [-10.7, 1.455, -12.812], [-12.101, 2.732, -12.806], [-3.086, 2.896, -12.834], [-5.835, 2.629, -12.838], [-9.236, 2.886, -12.812], [-4.564, 4.212, -11.022], [-7.519, 1.61, -11.112], [-4.482, 1.466, -10.994], [-10.694, 1.616, -10.898], [-1.526, 4.324, -10.903], [-1.54, 1.702, -10.859], [-10.668, 4.238, -10.848], [-7.567, 4.207, -10.924], [-0.067, 3.033, -10.85], [-2.943, 3.026, -10.818], [-6.084, 2.959, -10.863], [-9.136, 3.075, -10.824], [-7.595, 0.038, -10.085], [-1.52, 0.107, -9.984], [-4.547, -0.074, -9.95], [-10.639, 0.018, -9.942], [-6.097, 0.05, -8.996], [-9.073, 0.07, -8.989], [-3.042, 0.033, -8.934], [-0.008, 0.083, -8.928], [-3.059, 2.933, -8.882], [-6.06, 2.866, -8.926], [-12.158, 2.934, -8.873], [-9.103, 2.883, -8.91], [-1.523, 2.935, -7.852], [-7.582, 2.93, -7.877], [-10.633, 2.931, -7.866], [-4.565, 2.919, -7.844], [-6.086, 5.749, -7.042], [-9.103, 5.753, -7.044], [-3.035, 5.733, -7.016], [-0.0, 5.739, -7.023], [-7.591, 4.53, -6.981], [-1.52, 4.528, -6.93], [-10.613, 4.544, -6.982], [-4.576, 4.535, -6.972], [-1.53, 1.346, -6.861], [-7.586, 1.347, -6.88], [-4.569, 1.336, -6.868], [-10.618, 1.349, -6.871], [-3.044, 0.16, -5.03], [0.007, 0.161, -5.035], [-9.105, 0.159, -5.039], [-6.08, 0.159, -5.037], [-3.038, 2.77, -4.931], [0.0, 2.77, -4.931], [-9.115, 2.77, -4.931], [-6.076, 2.77, -4.931], [-1.519, 1.561, -4.864], [-10.634, 1.561, -4.864], [-7.596, 1.561, -4.864], [-4.557, 1.561, -4.864], [-3.038, 4.38, -4.054], [0.0, 4.38, -4.054], [-9.115, 4.38, -4.054], [-6.076, 4.38, -4.054], [-1.519, 4.423, -3.02], [-10.634, 4.423, -3.02], [-7.596, 4.423, -3.02], [-4.557, 4.423, -3.02], [-1.519, 1.426, -2.931], [-10.634, 1.426, -2.931], [-7.596, 1.426, -2.931], [-4.557, 1.426, -2.931], [0.0, 1.469, -1.897], [-9.115, 1.469, -1.897], [-6.076, 1.469, -1.897], [-3.038, 1.469, -1.897], [-1.519, 4.288, -1.087], [-10.634, 4.288, -1.087], [-7.596, 4.288, -1.087], [-4.557, 4.288, -1.087], [0.0, 3.079, -1.02], [-9.115, 3.079, -1.02], [-6.076, 3.079, -1.02], [-3.038, 3.079, -1.02], [0.0, 5.69, -0.913], [-9.115, 5.69, -0.913], [-6.076, 5.69, -0.913], [-3.038, 5.69, -0.913], [-1.519, 4.504, 0.913], [-10.634, 4.504, 0.913], [-7.596, 4.504, 0.913], [-4.557, 4.504, 0.913], [-1.519, 1.308, 1.02], [-10.634, 1.308, 1.02], [-7.596, 1.308, 1.02], [-4.557, 1.308, 1.02], [0.0, 0.099, 1.087], [-9.115, 0.099, 1.087], [-6.076, 0.099, 1.087], [-3.038, 0.099, 1.087], [-1.519, 2.918, 1.897], [-10.634, 2.918, 1.897], [-7.596, 2.918, 1.897], [-4.557, 2.918, 1.897], [0.0, 2.961, 2.931], [-9.115, 2.961, 2.931], [-6.076, 2.961, 2.931], [-3.038, 2.961, 2.931], [0.0, 5.772, 3.02], [-9.115, 5.772, 3.02], [-6.076, 5.772, 3.02], [-3.038, 5.772, 3.02], [-10.634, 0.006, 4.054], [-7.596, 0.006, 4.054], [-4.557, 0.006, 4.054], [-1.519, 0.006, 4.054], [0.0, 2.826, 4.864], [-9.115, 2.826, 4.864], [-6.076, 2.826, 4.864], [-3.038, 2.826, 4.864], [-10.634, 1.616, 4.931], [-7.596, 1.616, 4.931], [-4.557, 1.616, 4.931], [-1.519, 1.616, 4.931], [-10.614, 4.226, 5.031], [-7.595, 4.23, 5.04], [-4.577, 4.225, 5.029], [-1.517, 4.222, 5.028], [-12.138, 3.04, 6.853], [-3.051, 3.038, 6.851], [-6.08, 3.039, 6.884], [-9.11, 3.041, 6.884], [-12.139, 5.649, 6.926], [-3.049, 5.645, 6.918], [-9.106, 5.662, 7.01], [-6.081, 5.658, 7.008], [-1.517, 4.452, 7.021], [-4.555, 4.443, 7.026], [-10.632, 4.446, 7.029], [-7.596, 4.448, 7.03], [-12.127, 1.444, 7.815], [-3.06, 1.438, 7.806], [-9.114, 1.466, 7.893], [-6.073, 1.463, 7.89], [-1.52, 1.424, 8.787], [-10.643, 1.468, 8.909], [-4.542, 1.457, 8.902], [-1.52, 4.285, 8.928], [-7.592, 1.53, 8.944], [-4.528, 4.33, 8.962], [-10.654, 4.338, 8.966], [-7.595, 4.368, 8.979], [-3.006, 4.258, 10.017], [-0.029, 4.275, 10.011], [-6.05, 4.434, 9.961], [-9.135, 4.45, 9.97], [-1.518, 1.386, 10.69], [-10.775, 1.334, 10.875], [-4.417, 1.307, 10.864], [-2.984, 2.651, 10.917], [-0.064, 2.662, 10.891], [-0.071, 0.078, 10.92], [-2.961, 0.065, 10.92], [-7.591, 1.38, 10.869], [-6.049, 0.208, 10.906], [-9.14, 0.226, 10.913], [-6.007, 2.87, 10.998], [-9.156, 2.895, 11.014], [-10.704, 1.593, 12.867], [-4.492, 1.508, 12.894], [-7.578, 1.795, 12.817], [-9.319, 2.935, 12.886], [-5.818, 2.93, 12.862], [-1.495, 2.049, 13.651], [-11.763, 1.989, 14.354], [-3.318, 2.024, 14.277], [-7.561, 2.058, 14.689], [-3.468, 4.855, 14.653], [-11.556, 4.929, 14.694], [-7.513, 5.14, 14.782], [-1.425, 3.641, 14.81], [-1.448, 0.465, 14.838], [-5.563, 3.744, 14.897], [-9.454, 3.734, 14.948], [-5.342, 0.589, 14.708], [-9.632, 0.604, 14.9], [-3.528, 3.419, 16.628], [-11.609, 3.391, 16.553], [-3.482, 0.768, 16.412], [-11.6, 0.774, 16.557], [-7.517, 3.639, 16.708], [-7.62, 0.688, 16.87], [-1.495, 2.094, 16.753], [-5.591, 2.095, 16.654], [-9.554, 2.17, 16.799], [-1.501, 4.99, 16.688], [-9.638, 5.094, 16.822], [-5.544, 5.171, 16.732], [-11.694, 2.12, 18.705], [-3.613, 2.07, 18.65], [-7.649, 2.168, 18.792], [-9.704, 0.678, 18.84], [-1.581, 0.688, 18.758], [-5.71, 0.729, 18.776], [-5.613, 3.55, 18.648], [-9.74, 3.602, 18.851], [-1.672, 3.54, 18.726], [-7.658, 4.997, 18.808], [-11.733, 5.003, 18.609], [-3.61, 5.071, 18.581], [-1.51, 5.003, 20.659], [-5.565, 5.026, 20.704], [-9.595, 5.04, 20.823], [-11.616, 3.616, 20.734], [-3.553, 3.615, 20.606], [-7.59, 3.564, 20.83], [-7.553, 0.714, 20.804], [-11.655, 0.629, 20.652], [-3.542, 0.638, 20.695], [-9.615, 2.122, 20.808], [-1.511, 2.132, 20.73], [-5.538, 2.152, 20.742], [-3.467, 2.149, 22.686], [-7.497, 2.156, 22.816], [-11.557, 2.076, 22.729], [-1.396, 0.56, 22.633], [-5.418, 0.635, 22.714], [-9.437, 0.735, 22.838], [-9.541, 3.473, 22.878], [-1.322, 3.655, 22.654], [-5.443, 3.625, 22.706], [-11.487, 5.08, 22.801], [-3.432, 4.998, 22.727], [-7.511, 5.02, 22.8]]}}], "notes_on_the_results": {"notes": ["in cell 2 one or more of the contact's atoms have at least four O neighbours, as in their oxide, which the mixed layer's thickness can miss; the barrier is that of this reacted interface", "the relaxation of cell 2 stopped before it had settled, so those values aren't a fully relaxed interface's", "at electron barriers under 0.31 eV the Fermi level is inside r²SCAN's own conduction band, whose electrons may hold the barrier up", "the search could add or remove atoms at the chemical potentials given, as if from a reservoir, and the interface energy includes what that gained; had the two crystals been their only source, with pure elements left over, the same cells would give 1.72 J/m², or less if those elements reacted in turn", "the valence edge is the highest level on the k-mesh, without spin–orbit coupling, so the gap and the hole barrier may be a little over this method's converged values"]}, "run_times": ["structure search with the learned potential PET-MAD, 4 runs (109 to 264 atoms): 586 to 1,431 s each on 16 vCPUs (AMD EPYC).", "r²SCAN relaxation, 2 runs (109 to 264 atoms): 152 to 4,301 s each on 16 vCPUs (AMD EPYC, Intel Xeon).", "r²SCAN single point (109 atoms): 266 s on 16 vCPUs (AMD EPYC).", "r²SCAN single point (264 atoms): 279 s on 60 vCPUs (Intel Xeon)."]}